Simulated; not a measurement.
{"what": "The least recoil energy that knocks SiF(OH) off a surface, as in sputtering and in the ion step of plasma atomic layer etching", "surface": "α-quartz SiO₂(0001) with 9.7 geminal silanols per nm², then modified (added HF: 1 in the cell, or 0.7 per nm²)", "kick": "It's given to the group SiF(OH), led by its Si, along the outward normal. All its atoms get the same velocity, whereas a real collision usually hits one. Of a recoil of the Si alone, only 44% would be the motion of the group as a whole, so its threshold could be quite different.", "series": "Other records change the material, its ending, the modifier, its coverage, the kicked atoms or the angle.", "method": "Born–Oppenheimer molecular dynamics in plane-wave PAW DFT, with r²SCAN in VASP, a cutoff of 400 eV and no dipole correction. It has Γ alone, Gaussian smearing of 0.08 eV, whose free energy it follows, and the PAW files F, H, O and Si.", "search": "The kicked atoms are given one common velocity, and the rest start still, at 0 K. Velocity Verlet moves them on VASP's forces, with no thermostat and a time step that keeps each move under about 0.1 Å. As bonds stretch, the electrons are solved again from spin-polarised starts, and a lower state is taken. A trial near the threshold then goes back to about where that state became the lower. The energy that it still gains is added to the outward motion of the kicked atoms and their ligands. A trial ends once the leading atom has turned back, or has come clear, with whatever it carries, by 2.5 Å more than the covalent radii's sum and at least 4 Å, or by 0.8 Å less once it's over the whole slab and pulled by under 0.2 eV/Å. One that does neither in 1.6 ps or 700 steps, or that nears the slab's next image, counts as not leaving. One that is clear counts as leaving if it has energy to spare. That is its kinetic energy along the normal, less the binding that remains and the numerical drift of the total energy, of which a hot molecule, or one with atoms that weren't kicked, is charged only its rise's share. The binding comes from the slab and the fragment calculated apart, each neutral and as it stands. Kicks are tried until one that takes it off and one that doesn't lie within 6%. That assumes that a stronger kick never does less, which can fail where the atom runs into others or can take them with it. Where that seemed likely, a weaker kick was tried too.", "limits": "This is one site and one direction, and counts only the first flight. What leaves is taken to be neutral, and the electrons stay in their lowest state that was found. Their total spin is free to change, which a real flight may be too quick for, and would then cost more. There are no vibrations, which would spread the threshold, and no spin–orbit coupling, which would lower it for a heavy open-shell atom. It isn't the ion energy at which sputtering begins, since an ion passes on only part of its energy, and that has to be turned outwards.", "check_against_measurements": "Three thresholds in r²SCAN were checked against electron-beam damage. A threshold's largest part is the energy to free an atom, which was checked by 24 elements' cohesive energies, without zero-point or spin–orbit terms. In r²SCAN those are a mean of 0.36 eV (6%) off, and the differences between elements 0.51 eV (25%), of which 94% have the right sign. The three thresholds meet the marks that were set beforehand, and those differences miss theirs, of 20%. Neither check has a surface of this sort, so it's unchecked.", "slab": "FH₂₉O₈₄Si₃₅, over 144 Å². The slab was cut from the bulk crystal, with five planes of Si. Its lowest layers are held at the bulk's places, and their cut bonds are capped with OH. Its top was annealed with the learned potential PET-MAD-S 1.6, and r²SCAN+rVV10 then chose among several forms. The modified layer is the lowest, in r²SCAN+rVV10 in our DFT code, of those that learned potentials proposed after 3,662 trial structures. A plasma leaves a layer that is less ordered, and often thicker. Its lattice is r²SCAN+rVV10's, from our DFT code. Its free atoms were relaxed in r²SCAN in VASP, to a largest force of 0.04 eV/Å.", "threshold_in_r²SCAN": {"eV": 18.0, "between_eV": [17.84, 18.82], "found": "where the spare energy vanishes, by interpolation", "the_Si_leaves_just_above_it_as": "SiFO(OH)"}, "the_kicked_atoms": {"about": "In r²SCAN, before the kick. Bonds are judged by distance, up to 1.25 times the covalent radii's sum, but none is counted between a compound's cations, and only one for an H on a non-metal. Bader's charges scatter by about 0.1 e between like atoms.", "kicked_mass_Da": 64.1, "depth_of_the_Si_under_the_highest_atom_Å": 3.17, "bonds_to_the_rest_Å": {"Si–O": [1.6, 1.61]}, "bonds_within_the_group_Å": {"Si–O": [1.62], "Si–F": [1.59], "O–H": [0.98]}, "Bader_charges_e": {"the_kicked_Si": 3.24, "the_whole_group": 1.62, "mean_of_the_atoms_that_hold_it": {"O": -1.62}}, "the_slab's_gap_on_these_k_points_eV": 6.43}, "frozen_removal_energy": {"about": "The energy to take the kicked atoms far away with every atom frozen, theirs and the slab's, as single points on the r²SCAN structure. The slab and the free atoms are each neutral, and each the lowest that a few starting spins led to. The other methods start from r²SCAN's electronic states, and only rVV10 has long-range dispersion. Nothing relaxes, so it's more than a desorption energy.", "eV": {"r²SCAN": 11.14, "r²SCAN+rVV10": 11.44, "PBEsol": 11.09, "RPBE": 9.59, "HSE06": 10.83}, "the_methods": "agree that it costs energy", "spread_eV": 1.85, "spread_%_of_r²SCAN's": 16.6, "moments_in_r²SCAN_μB": {"free SiF(OH)": 0, "the slab that is left": 2.0}}, "trials_in_r²SCAN": [{"kick_eV": 15.89, "outcome": "the Si turned back", "after_fs": 76, "steps_calculated": 52, "highest_rise_of_the_group's_centre_Å": 2.01, "drift_of_the_total_energy_%_of_the_kick": 1.7}, {"kick_eV": 17.84, "outcome": "SiFO(OH) comes clear, but would fall back", "after_fs": 384, "steps_calculated": 290, "highest_rise_of_the_group's_centre_Å": 4.95, "binding_that_remains_eV": 0.12, "spare_eV": -0.09, "drift_of_the_total_energy_%_of_the_kick": 6.8}, {"kick_eV": 18.82, "outcome": "SiFO(OH) leaves", "after_fs": 304, "steps_calculated": 230, "highest_rise_of_the_group's_centre_Å": 5.79, "binding_that_remains_eV": 0.01, "spare_eV": 0.58, "drift_of_the_total_energy_%_of_the_kick": 4.9}, {"kick_eV": 19.86, "outcome": "SiFO(OH) leaves", "after_fs": 147, "steps_calculated": 111, "highest_rise_of_the_group's_centre_Å": 4.35, "kinetic_energy_along_the_normal_eV": 2.11, "binding_that_remains_eV": 0.19, "spare_eV": 1.74, "drift_of_the_total_energy_%_of_the_kick": 2.1}], "the_slowest_flight_that_left": {"about": "In r²SCAN, after the kick of 18.82 eV. The rise, the kinetic energy and the pull are along the normal, for the centre of mass of the kicked atoms with any ligands that hung on them, less any that have broken away. Their moment is that within the PAW spheres, which hold only part of it.", "columns": ["fs", "rise_Å", "kinetic_energy_eV", "the_cell's_potential_energy_eV", "pull_back_eV_per_Å", "moment_μB"], "rows": [[7.22, 0.53, 15.92, 2.61, 8.76, 0.0], [14.74, 1.01, 11.29, 5.82, 9.99, 0.0], [24.45, 1.5, 6.44, 8.8, 9.49, 0.0], [38.94, 2.0, 2.28, 11.76, 5.41, 0.0], [62.89, 2.51, 0.87, 12.32, 2.35, 0.0], [95.36, 3.01, 0.57, 13.31, 0.4, 0.0], [138.2, 3.51, 0.43, 11.6, -1.15, 0.0], [175.55, 4.01, 0.67, 12.84, 0.91, 0.0], [218.84, 4.51, 0.58, 12.61, -3.32, 0.0], [251.13, 5.02, 0.93, 12.71, -0.72, 0.0], [281.71, 5.51, 0.72, 12.75, 2.07, 0.0]], "hardest_pull_eV_per_Å": 9.99, "at_a_rise_of_Å": 1.01, "as_SiFO(OH)_comes_clear": {"angle_from_the_normal_deg": 35, "kinetic_energy_of_its_sideways_motion_eV": 0.4, "kinetic_energy_of_its_rotation_and_vibration_eV": 1.02, "kinetic_energy_of_the_slab_eV": 5.28, "largest_move_of_an_atom_of_the_slab_Å": 1.7}}, "tests_of_the_method": {"The frozen removal energy in r²SCAN on a shifted 2×2 mesh": {"eV": 11.14, "difference_eV": 0.0, "difference_%": 0.0}}, "structure": {"about": "In Å, with atoms counted from 0.", "cell": [[12.878, 0.0, 0.0], [-6.439, 11.153, 0.0], [0.0, 0.0, 25.4]], "symbols": ["Si", "Si", "Si", "Si", "Si", "Si", "Si", "O", "O", "O", "O", "O", "O", "O", "O", "O", "O", "O", "O", "O", "O", "Si", "Si", "Si", "Si", "Si", "Si", "Si", "O", "O", "O", "O", "O", "O", "O", "O", "O", "O", "O", "O", "O", "O", "H", "H", "H", "H", "H", "H", "H", "H", "H", "H", "H", "H", "H", "H", "O", "O", "O", "O", "O", "O", "O", "O", "O", "O", "O", "O", "O", "O", "Si", "Si", "Si", "Si", "Si", "Si", "Si", "O", "O", "O", "O", "O", "O", "O", "O", "O", "O", "O", "O", "O", "O", "Si", "Si", "Si", "Si", "Si", "Si", "Si", "O", "O", "O", "O", "O", "O", "O", "O", "O", "O", "O", "O", "O", "O", "Si", "Si", "Si", "Si", "Si", "Si", "Si", "O", "O", "O", "O", "O", "O", "O", "H", "H", "H", "O", "O", "O", "O", "O", "O", "O", "H", "H", "H", "H", "F", "H", "H", "H", "H", "H", "H", "H", "H"], "positions": [[-0.493, 2.562, 3.098], [-1.413, 7.342, 3.098], [4.106, 0.968, 3.098], [3.186, 5.748, 3.098], [2.267, 10.528, 3.098], [7.786, 4.155, 3.098], [6.866, 8.935, 3.098], [0.478, 3.7, 3.697], [-0.442, 8.48, 3.697], [5.077, 2.107, 3.697], [4.157, 6.887, 3.697], [9.677, 0.514, 3.697], [8.757, 5.293, 3.697], [-5.042, 10.073, 3.697], [-2.709, 11.097, 4.291], [2.81, 4.724, 4.291], [1.891, 9.504, 4.291], [7.41, 3.131, 4.291], [6.49, 7.911, 4.291], [-0.869, 1.538, 4.291], [-1.789, 6.317, 4.291], [-3.974, 10.299, 4.89], [1.545, 3.926, 4.89], [0.625, 8.706, 4.89], [6.144, 2.333, 4.89], [5.224, 7.113, 4.89], [10.744, 0.739, 4.89], [-3.054, 5.519, 4.89], [0.299, 1.628, 2.0], [-0.621, 6.408, 2.0], [4.898, 0.035, 2.0], [3.978, 4.815, 2.0], [3.058, 9.595, 2.0], [8.578, 3.222, 2.0], [7.658, 8.001, 2.0], [-1.658, 3.46, 2.441], [-2.578, 8.24, 2.441], [2.942, 1.867, 2.441], [2.022, 6.647, 2.441], [7.541, 0.274, 2.441], [6.621, 5.054, 2.441], [5.701, 9.833, 2.441], [0.004, 0.703, 2.009], [-0.916, 5.483, 2.009], [-1.836, 10.263, 2.009], [3.683, 3.89, 2.009], [2.764, 8.669, 2.009], [8.283, 2.296, 2.009], [7.363, 7.076, 2.009], [10.314, 3.192, 2.192], [-3.484, 7.972, 2.192], [2.035, 1.599, 2.192], [1.115, 6.379, 2.192], [6.634, 0.006, 2.192], [5.714, 4.786, 2.192], [4.794, 9.565, 2.192], [2.001, 2.515, 5.517], [1.099, 7.302, 5.519], [6.61, 0.917, 5.495], [5.688, 5.7, 5.507], [4.779, 10.485, 5.513], [10.293, 4.113, 5.521], [-3.501, 8.891, 5.507], [-4.648, 11.144, 6.093], [0.876, 4.774, 6.092], [-0.077, 9.543, 6.077], [5.473, 3.179, 6.095], [4.56, 7.963, 6.096], [10.066, 1.585, 6.087], [9.148, 6.372, 6.09], [1.751, 1.472, 6.727], [0.85, 6.255, 6.728], [-0.115, 11.026, 6.696], [5.447, 4.664, 6.725], [4.532, 9.447, 6.728], [10.037, 3.064, 6.724], [-3.749, 7.855, 6.725], [0.311, 1.655, 7.437], [-0.588, 6.446, 7.436], [4.879, 0.089, 7.377], [4.022, 4.873, 7.452], [3.088, 9.656, 7.424], [8.598, 3.258, 7.425], [7.705, 8.084, 7.448], [2.896, 1.703, 7.846], [2.005, 6.473, 7.838], [7.459, 0.072, 7.823], [6.61, 4.889, 7.826], [5.68, 9.671, 7.846], [-1.693, 3.27, 7.847], [-2.589, 8.07, 7.83], [-0.422, 2.572, 8.547], [-1.313, 7.387, 8.533], [4.186, 1.008, 8.512], [3.275, 5.791, 8.556], [2.318, 10.574, 8.506], [7.879, 4.194, 8.531], [6.962, 8.998, 8.56], [0.627, 3.649, 9.113], [-0.254, 8.477, 9.062], [5.261, 2.086, 9.041], [4.309, 6.886, 9.13], [9.749, 0.596, 8.998], [8.953, 5.269, 9.064], [-4.889, 10.097, 9.138], [3.752, 0.165, 9.815], [2.787, 4.939, 9.837], [1.893, 9.751, 9.829], [7.403, 3.36, 9.83], [6.483, 8.139, 9.838], [-0.926, 1.718, 9.836], [-1.784, 6.562, 9.84], [-3.91, 10.433, 10.393], [1.557, 4.045, 10.381], [0.654, 8.852, 10.353], [6.161, 2.459, 10.335], [5.298, 7.186, 10.382], [10.617, 0.957, 10.301], [-3.024, 5.663, 10.351], [1.738, 0.198, 11.481], [0.641, 4.968, 11.377], [-0.273, 9.776, 11.341], [5.239, 3.366, 11.338], [4.464, 7.917, 11.571], [9.746, 1.866, 11.328], [8.91, 6.56, 11.341], [1.071, -0.289, 12.026], [4.278, 3.186, 11.353], [3.498, 7.976, 11.481], [2.313, 2.82, 11.117], [1.376, 7.617, 11.1], [6.907, 1.231, 11.083], [6.133, 5.922, 10.973], [6.484, 9.722, 12.79], [-2.279, 4.435, 11.103], [-3.171, 9.156, 11.064], [5.714, 5.073, 11.233], [5.685, 9.357, 12.37], [6.747, 9.095, 13.472], [-1.228, 9.568, 11.354], [11.071, -0.373, 11.034], [8.789, 1.656, 11.377], [1.946, 1.934, 11.339], [-3.58, 8.28, 11.235], [7.95, 6.357, 11.299], [6.523, 0.343, 11.263], [0.988, 6.736, 11.284], [-2.705, 3.577, 11.308], [-0.318, 4.781, 11.382]], "held_atoms": [0, 1, 2, 3, 4, 5, 6, 7, 8, 9, 10, 11, 12, 13, 14, 15, 16, 17, 18, 19, 20, 21, 22, 23, 24, 25, 26, 27, 28, 29, 30, 31, 32, 33, 34, 35, 36, 37, 38, 39, 40, 41, 42, 43, 44, 45, 46, 47, 48, 49, 50, 51, 52, 53, 54, 55], "kicked_atoms": [117, 124, 141, 140], "direction_of_the_kick": [0, 0, 1], "moves_of_over_0.2_Å_by_the_end_of_the_trial_at_18.82_eV": {"O 56": [-0.32, -0.04, 0.11], "O 58": [-0.16, -0.08, -0.14], "O 59": [-0.17, 0.03, 0.13], "O 61": [0.01, -0.09, -0.21], "O 63": [-0.16, -0.08, -0.11], "O 65": [0.22, -0.03, 0.18], "O 66": [0.19, 0.0, 0.09], "O 67": [-0.08, 0.17, -0.19], "O 69": [0.2, -0.05, 0.11], "Si 70": [-0.25, -0.17, 0.0], "Si 76": [0.2, 0.0, 0.01], "O 77": [-0.3, -0.46, 0.04], "O 79": [0.17, 0.15, 0.09], "O 81": [0.33, 0.33, 0.16], "O 82": [0.02, 0.15, -0.18], "O 83": [0.41, -0.2, 0.28], "O 84": [-0.14, -0.15, -0.07], "O 86": [0.32, 0.41, -0.36], "O 88": [0.37, -0.16, -0.18], "O 90": [0.31, 0.14, -0.22], "Si 91": [-0.67, -0.68, -0.07], "Si 93": [-0.2, -0.21, 0.02], "Si 94": [-0.34, -0.53, 0.06], "Si 95": [0.31, 0.62, -0.07], "Si 97": [-0.07, -0.53, -0.04], "O 98": [-0.65, -1.45, 0.59], "O 99": [0.02, 0.19, 0.07], "O 100": [-0.43, -0.41, 0.54], "O 101": [-0.61, -0.88, 0.63], "O 102": [0.6, 0.44, -0.16], "O 103": [-0.13, -0.22, 0.18], "O 104": [-0.41, -1.01, 0.73], "O 105": [-0.35, -0.68, -0.52], "O 106": [-0.69, -0.88, -0.63], "O 107": [-0.15, 1.02, -0.08], "O 108": [-0.48, -0.19, -0.49], "O 109": [-0.55, -0.83, -0.79], "O 110": [-0.42, 3.28, 7.95], "O 111": [-0.04, -0.13, -0.33], "Si 112": [-0.03, -0.62, -0.02], "Si 113": [-0.38, -0.8, -0.18], "Si 114": [0.03, 0.74, -0.16], "Si 115": [-0.27, 0.14, 0.11], "Si 116": [-0.27, -0.42, -0.15], "Si 117": [1.31, 2.71, 6.66], "O 119": [0.3, -0.47, 0.06], "O 120": [-0.13, -0.66, -0.11], "O 121": [-0.11, 0.43, -0.09], "O 122": [-0.38, 0.22, -0.06], "O 123": [0.02, 0.13, -0.51], "O 124": [2.6, 1.39, 3.98], "O 125": [0.29, 0.07, 0.05], "H 126": [0.31, -0.27, 0.17], "H 127": [-0.29, -0.04, 0.03], "H 128": [0.11, 0.47, -0.62], "O 129": [-0.07, -0.48, -0.1], "O 130": [0.37, 0.93, -0.18], "O 131": [-0.18, 0.45, 0.39], "O 133": [0.0, -0.7, 0.32], "O 135": [0.44, -0.32, -0.19], "H 136": [-0.09, -0.01, 0.34], "H 137": [0.12, -0.63, 0.1], "H 138": [-0.63, -0.27, 0.51], "H 139": [-0.05, 0.23, -0.22], "F 140": [0.61, 2.38, 6.13], "H 141": [3.42, 0.67, 3.68], "H 142": [0.13, -0.54, -0.11], "H 143": [0.59, -0.22, 0.18], "H 144": [0.31, 0.12, 0.28], "H 145": [-0.02, 0.38, 0.19], "H 146": [0.61, 0.86, -0.42], "H 147": [0.39, 0.69, 0.65], "H 148": [0.09, 0.0, -0.55]}}, "run_times": ["r²SCAN relaxation in VASP (149 atoms): 1,128 s on 32 vCPUs (AMD EPYC).", "single point in VASP (r²SCAN), 7 runs (144 to 149 atoms): 154 to 926 s each on 32 vCPUs (AMD EPYC, Intel Xeon).", "single points of a free atom or molecule in VASP, in several spin states (r²SCAN), 4 runs (4 to 5 atoms): 41 to 68 s each on 16 vCPUs (AMD EPYC).", "a leg of a r²SCAN trajectory in VASP, 13 runs (149 atoms): 166 to 5,048 s each on 32 vCPUs (AMD EPYC, Intel Xeon).", "single points in VASP (r²SCAN, r²SCAN+rVV10, PBEsol, RPBE), 2 runs (145 to 149 atoms): 161 to 723 s each on 32 vCPUs (AMD EPYC, Intel Xeon).", "single points of a free atom or molecule in VASP, in several spin states (r²SCAN, r²SCAN+rVV10, PBEsol, RPBE) (4 atoms): 99 s on 16 vCPUs (AMD EPYC).", "r²SCAN single point in VASP, with Bader's charges by critic2 (149 atoms): 124 s on 32 vCPUs (AMD EPYC).", "single points in VASP (r²SCAN, HSE06), 2 runs (145 to 149 atoms): 502 to 1,627 s each on 32 vCPUs (AMD EPYC, Intel Xeon).", "single points of a free atom or molecule in VASP, in several spin states (r²SCAN, HSE06) (4 atoms): 66 s on 16 vCPUs (AMD EPYC)."]}